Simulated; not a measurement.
{"formula": "Mg2Ir12Si7", "space_group": "P-6", "property": "optical response and colour of a metal", "method": {"name": "r²SCAN", "program": "dft", "known_error": "In our tests on 21 metals, its reflectance near 633 nm missed the measured one by 4 percentage points in the median, but by 19 to 28 in copper, TiN and AuAl₂, and in an earlier test by 38 in VN."}, "notes": ["The spectrum is that of independent particles, without local fields or spin–orbit coupling. The free electrons' damping isn't calculated, but taken as 0.1 eV. The transitions between bands are smeared by 0.1 eV, and their lifetimes, which would smooth peaks and dips, are left out.", "A reflectance is a flat surface's at normal incidence, and the colour is that of its mirror reflection in daylight. They and ε are means over polarisations. The film is free-standing and has that mean ε, and the sunlight is AM1.5G. The sphere is far smaller than the wavelength, and a value for a range is a mean over photon energy.", "The lowest plasmon is taken as the first energy at which ε₁ rises through zero with an ε₂ under 2, or under 5 if that zero is sharp. The strongest peak of energy loss can lie far higher. Over 8 eV ε₁ often grazes zero, so the plasmon can be many eV wide, and another zero could have counted. Its energy hasn't been tested against measurement."], "values": {"unscreened_plasma_energy_of_free_electrons_eV": 1.42, "least_unscreened_plasma_energy_over_polarisations_eV": 0.91, "polarisation_of_plasmon_and_onset": "along c", "lowest_plasmon_eV": 23.92, "interband_onset_eV": null, "reflectance_percent": {"450 nm": 48, "550 nm": 49, "633 nm": 52, "650 nm": 53}, "permittivity_at_633_nm": {"ε1": 2.9, "ε2": 20}, "interband_ε2": {"0.5 eV": 63, "0.75 eV": 38, "1 eV": 28, "1.25 eV": 29, "1.5 eV": 35, "2 eV": 20, "3 eV": 17, "5 eV": 8.9}, "colour_CIELAB": {"L*": 76, "a*": 1, "b*": 1, "C*": 2}, "sunlight_absorbed_by_an_opaque_piece_percent": 46, "daylight_through_a_10_nm_film_percent": 23, "width_of_hyperbolic_range_eV": 0.0, "absorption_of_a_small_sphere_in_water_um2_per_um3": {"400 to 700 nm": 12, "700 to 1350 nm": 3.8}, "mean_interband_ε2_from_800_to_2500_nm": 36}, "structure": {"cell": {"a": 9.589, "c": 3.842}, "sites": [["Mg", "1a", 0, 0, 0], ["Mg", "1d", "1/3", "2/3", 0.5], ["Ir", "3j", 0.1059, 0.3996, 0], ["Ir", "3j", 0.3927, 0.217, 0], ["Ir", "3k", 0.0537, 0.7778, 0.5], ["Ir", "3k", 0.5364, 0.107, 0.5], ["Si", "1e", "2/3", "1/3", 0], ["Si", "3j", 0.0806, 0.6273, 0], ["Si", "3k", 0.2592, 0.0448, 0.5]], "relaxed_in": "r²SCAN", "starting_structure": "a calculated one from the Alexandria database"}, "ground_state": {"method": "r²SCAN", "program": "dft", "energy_above_hull_meV_per_atom": 24, "magnetic_order": "none"}, "notes_on_the_results": {"notes": ["The free electrons' plasma energy is 1.42 eV (0.9 across c and 2.1 along c). The plasmon is given for light polarised along c, where the crystal conducts best. That polarisation's ε₁ first rises through zero at 0.18 eV, but with an ε₂ of 154 that is too damped to count as a plasmon. The lowest zero that is sharp, or has little loss, is the plasmon at 23.92 eV.", "For light polarised along c, the ε₂ of the transitions between bands is already over 1 at 0.3 eV, the lowest energy that is looked at, so no onset is given. A clear window, in which it stays under 1 just above the plasmon, is looked for only where the plasmon lies under 5 eV.", "At 633 nm, depending on the polarisation, it reflects 53% across c and 49% along c, a contrast of 4 points.", "The absorption of a small sphere of it in water has no strong, clear peak between 0.5 and 5 eV, but rises to 47 μm² per μm³ by 5 eV. The sphere's plasmon needs ε₁ near −3.5 and a small ε₂.", "From 3.43 eV to 4.20 eV, ε₁ is negative for one polarisation and positive for another, and that is the widest of several such stretches. But to count as hyperbolic it has to be larger in size than ε₂ in both, and no such range is 0.05 eV wide. Within that stretch it comes nearest at 3.92 eV, where ε is −0.68 + 11i across c and 2.7 + 9.8i along c."]}, "run_times": {"this_property": ["r²SCAN single point with independent-particle optics (21 atoms, 275 k-points, 281 bands, k·p interpolation between the k-points): 66 s on 16 vCPUs (AMD EPYC)."]}}